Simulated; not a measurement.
{"formula": "WMo3Se8", "space_group": "P-6m2", "property": "orbital make-up of the electronic states", "method": {"name": "r²SCAN+rVV10, with Löwdin's projections of the states", "program": "our DFT code", "known_error": "In our tests on 61 crystals, our DFT code and VASP agreed within 0.05 eV on a centre and 1 point on a share nine times in ten, but another choice of orbitals often changes a share by 10 to 60% of itself, and typically moves a centre by 0.1 eV, or by 0.3 for an early metal's d and 0.7 for a metal's p."}, "notes": ["Our DFT code projects the states on free atoms' orbitals, made orthogonal by Löwdin's method, and our own script averages over energy, so counts and shares are approximate.", "A shell's centre is the mean energy of the middle 80% of its filled states, over all its element's atoms, and its marks are the means around their 10% and 90% points. Its count includes its share of the bonds, so a formally empty shell has one too.", "Energies are from the valence-band top, and states are counted down to −17 eV. A shell may have gaps between its marks, so its centre is a mean and needn't be a level. Weight in a distant band can pull a mark far out, and the centre too.", "The shares of the highest filled and the lowest empty state are means over any states that are degenerate with them. Those within 0.3 eV can differ, since a flatter band nearby can outweigh that state.", "The rest of the states lies in shells that aren't named, such as most elements' outer s, or in no orbital, as between the atoms. Most metals' empty p shells aren't projected on, so their neighbours' counts and shares take in part of that weight.", "These states are calculated without spin–orbit coupling, which would split Se 4p and W 5d."], "caution": "The crystal's structure or ground state is in some doubt; see the notes after the results.", "structure": {"cell": {"a": 3.304, "c": 26.215}, "sites": [["W", "1a", 0, 0, 0], ["Mo", "1b", 0, 0, 0.5], ["Mo", "2h", "1/3", "2/3", 0.2502], ["Se", "2g", 0, 0, 0.187], ["Se", "2g", 0, 0, 0.3135], ["Se", "2h", "1/3", "2/3", 0.0635], ["Se", "2h", "1/3", "2/3", 0.4368]], "relaxed_in": "r²SCAN+rVV10", "starting_structure": "an ordered model of a disordered alloy, made by putting other elements into a structure from the Materials Project or the Crystallography Open Database and relaxing it with the learned potential PET-OMat"}, "values": {"filled_shells": {"W 5d": {"electrons_per_atom": 5.0, "centre_eV": -3.14, "lower_mark_eV": null, "upper_mark_eV": -0.8}, "Mo 4d": {"electrons_per_atom": 5.2, "centre_eV": -3.04, "lower_mark_eV": null, "upper_mark_eV": -0.9}, "Se 4p": {"electrons_per_atom": 4.2, "centre_eV": -3.59, "lower_mark_eV": -5.8, "upper_mark_eV": -1.5}}, "shares_within_0.3_eV_of_the_valence_band_top_percent": {"Mo 4d": 36, "Se 4p": 30, "W 5d": 28, "the rest": 7}, "shares_within_0.3_eV_of_the_conduction_band_bottom_percent": {"Mo 4d": 61, "Se 4p": 28, "W 5d": 4, "the rest": 6}, "shares_of_the_highest_filled_state_percent": {"Mo 4d": 35, "W 5d": 29, "Se 4p": 28, "the rest": 7}, "shares_of_the_lowest_empty_state_percent": {"Mo 4d": 52, "Se 4p": 35, "W 5d": 6, "the rest": 7}}, "ground_state": {"method": "r²SCAN+rVV10", "program": "our DFT code", "energy_above_hull_meV_per_atom": 0, "magnetic_order": "none"}, "notes_on_the_results": {"notes": ["Part of W 5d lies far down, among the s bands, which pull its lower mark down to −8.1 eV, so that isn't given as a value.", "Part of Mo 4d lies far down, among the s bands, which pull its lower mark down to −7.6 eV, so that isn't given as a value.", "The remaining notes are on the crystal's structure and ground state.", "At its size, the gap in r²SCAN+rVV10 is typically 20 to 40% too narrow, by our tests, and can be under half the real one."]}, "run_times": {"this_property": ["Our DFT code, r²SCAN+rVV10 single point with density of states (12 atoms, 300 k-points, 1,083-point k-mesh for the density of states): 31 s on 16 vCPUs (AMD EPYC)."]}}